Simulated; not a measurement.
{"formula": "Cs2Hg2I4Br2·H2O", "space_group": "Pc", "property": "Bader charges", "method": {"name": "r²SCAN+rVV10, with Bader's analysis of the density", "program": "our DFT code", "known_error": "In our tests on over 100 crystals, our DFT code's and VASP's mean charges of an element differed by 0.01 e in the median, and by about 0.3 e at most, in perchlorates, where our DFT code's match a calculation with all the electrons."}, "notes": ["Sites are numbered by element in the order of the structure's list, and are given only where an element's atoms differ by 0.05 e or more.", "A Bader charge is not an oxidation state: in a salt it's usually smaller, and in an alloy it also counts how the atoms share the space.", "Our own script averages the atoms' charges, and gives any maximum of the density on a bond between two like atoms of a non-metal or metalloid to those atoms.", "The values leave out spin–orbit coupling.", "The remaining notes are on the crystal's structure and ground state.", "The gap in r²SCAN+rVV10 is typically 20 to 30% too narrow, by our tests.", "With spin–orbit coupling a gap in r²SCAN+rVV10 is usually too narrow, so it needn't be nearer the real one than the gap without."], "caution": "The crystal's structure or ground state is in some doubt; see the notes after the results.", "values": {"mean_charges_e": {"Cs": 0.84, "Hg": 0.51, "O": -1.22, "H": 0.58, "I": -0.36, "Br": -0.6}, "charges_of_unlike_sites_e": {"I1": -0.4, "I2": -0.32, "I3": -0.32, "I4": -0.42, "Br1": -0.57, "Br2": -0.62}, "mean_basin_volumes_Å3": {"Cs": 38.5, "Hg": 26.0, "O": 21.8, "H": 2.9, "I": 49.2, "Br": 36.2}}, "structure": {"cell": {"a": 7.374, "b": 13.279, "c": 8.786, "beta": 93.02}, "sites": [["Cs", "2a", 0, 0.1797, 0], ["Cs", "2a", 0.4647, 0.3009, 0.6386], ["Hg", "2a", 0.9228, 0.1375, 0.4939], ["Hg", "2a", 0.9187, 0.4383, 0.3486], ["O", "2a", 0.4304, 0.1882, 0.967], ["H", "2a", 0.4585, 0.1171, 0.9646], ["H", "2a", 0.4863, 0.2106, 0.0635], ["I", "2a", 0.2354, 0.0756, 0.3718], ["I", "2a", 0.2337, 0.4048, 0.2243], ["I", "2a", 0.6782, 0.448, 0.9866], ["I", "2a", 0.6975, 0.0338, 0.6775], ["Br", "2a", 0.7034, 0.2517, 0.2947], ["Br", "2a", 0.9871, 0.3159, 0.6544]], "relaxed_in": "r²SCAN+rVV10", "starting_structure": "a measured one from the Crystallography Open Database"}, "ground_state": {"method": "r²SCAN+rVV10", "program": "our DFT code", "energy_above_hull_meV_per_atom": 0, "magnetic_order": "none"}, "notes_on_the_results": {"notes": ["The remaining notes are on the crystal's structure and ground state.", "The ground state's band edges weren't searched for again with spin–orbit coupling, so its gap with that may be too wide."]}, "run_times": {"this_property": ["Our DFT code, r²SCAN+rVV10 single point with Bader charges (26 atoms, 48 k-points): 44 s on 16 vCPUs (AMD EPYC)."]}}